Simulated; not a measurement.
{"series": "Na in conducting borides, oxides and phosphides, on a metal's site", "what_changes": "the host", "about": "These values are gathered from the members' own records, and the series may have further members that aren't given here. A pair of members is compared in the methods that have both. The methods disagree on it if two put it in opposite orders, each by more than any stated margin, and it's otherwise too close to tell if one is within that margin. Signs are counted likewise. A percentage is null where the mean size is within the margin. Agreement between methods doesn't show that they're right.", "quantities": [{"quantity": "the solution energy from the guest's element, with the replaced atom going to its own pure element, in eV", "methods_and_checks": [{"for": ["ZrB₂ (Zr site)", "NbB₂ (Nb site)", "MoP (Mo site)", "HfB₂ (Hf site)", "TaB₂ (Ta site)", "IrO₂ (Ir site)"], "about": "Calculated in the DFT code at 0 K, at r²SCAN's structures, which began from a learned potential's search. The other methods are single points. These solution energies haven't been checked against measurements."}, {"for": ["RuO₂ (Ru site)"], "about": "The other methods are single points. These solution energies haven't been checked against measurements."}], "members": [{"member": "ZrB₂ (Zr site)", "note": "Its own record lists a doubt.", "r²SCAN": 4.12, "PBEsol": 4.6, "RPBE": 4.32, "optB86b-vdW": 4.29}, {"member": "NbB₂ (Nb site)", "note": "Its own record lists a doubt.", "r²SCAN": 1.62, "PBEsol": 2.14, "RPBE": 2.02, "optB86b-vdW": 1.79}, {"member": "MoP (Mo site)", "r²SCAN": 2.46, "PBEsol": 2.83, "RPBE": 2.63, "optB86b-vdW": 2.51}, {"member": "RuO₂ (Ru site)"}, {"member": "HfB₂ (Hf site)", "note": "Its own record lists a doubt.", "r²SCAN": 3.86, "PBEsol": 4.31, "RPBE": 3.96, "optB86b-vdW": 3.96}, {"member": "TaB₂ (Ta site)", "note": "Its own record lists a doubt.", "r²SCAN": 0.79, "PBEsol": 1.33, "RPBE": 1.15, "optB86b-vdW": 0.96}, {"member": "IrO₂ (Ir site)", "r²SCAN": 0.18, "PBEsol": -0.18, "RPBE": -0.66, "optB86b-vdW": -0.3}]}, {"quantity": "the migration barrier of the guest and a vacancy as a pair, along the easiest direction, in eV", "methods_and_checks": [{"for": ["ZrB₂ (Zr site)", "NbB₂ (Nb site)", "MoP (Mo site)", "HfB₂ (Hf site)", "TaB₂ (Ta site)", "IrO₂ (Ir site)"], "about": "Calculated in the DFT code at 0 K, at r²SCAN's structures, which began from a learned potential's search. The other methods are single points. In compounds, activation energies were on average 51% off the measured ones, and 9 of 10 were too high. That misses our mark for the values."}, {"for": ["RuO₂ (Ru site)"], "about": "The other methods are single points. In compounds, activation energies were on average 51% off the measured ones, and 9 of 10 were too high. That misses our mark for the values."}], "members": [{"member": "ZrB₂ (Zr site)", "note": "Its own record lists a doubt.", "r²SCAN": 4.88, "PBEsol": 5.02, "RPBE": 4.79, "optB86b-vdW": 4.89}, {"member": "NbB₂ (Nb site)", "note": "Its own record lists a doubt.", "r²SCAN": 6.3, "PBEsol": 6.59, "RPBE": 6.15, "optB86b-vdW": 6.26}, {"member": "MoP (Mo site)", "note": "Its own record lists a doubt.", "r²SCAN": 3.92, "PBEsol": 4.04, "RPBE": 3.73, "optB86b-vdW": 3.88}, {"member": "RuO₂ (Ru site)"}, {"member": "HfB₂ (Hf site)", "note": "Its own record lists a doubt.", "r²SCAN": 5.46, "PBEsol": 5.55, "RPBE": 5.27, "optB86b-vdW": 5.39}, {"member": "TaB₂ (Ta site)", "note": "Its own record lists a doubt.", "r²SCAN": 6.64, "PBEsol": 6.88, "RPBE": 6.39, "optB86b-vdW": 6.54}, {"member": "IrO₂ (Ir site)", "note": "Its own record lists a doubt.", "r²SCAN": 4.02, "PBEsol": 3.94, "RPBE": 3.55, "optB86b-vdW": 3.85}]}, {"quantity": "the activation energy at a fixed concentration of vacancies, in eV", "methods_and_checks": [{"for": ["ZrB₂ (Zr site)", "NbB₂ (Nb site)", "MoP (Mo site)", "HfB₂ (Hf site)", "TaB₂ (Ta site)", "IrO₂ (Ir site)"], "about": "Calculated in the DFT code at 0 K, at r²SCAN's structures, which began from a learned potential's search. The other methods are single points. In compounds, activation energies were on average 51% off the measured ones, and 9 of 10 were too high. That misses our mark for the values."}, {"for": ["RuO₂ (Ru site)"], "about": "The other methods are single points. In compounds, activation energies were on average 51% off the measured ones, and 9 of 10 were too high. That misses our mark for the values."}], "members": [{"member": "ZrB₂ (Zr site)", "note": "Its own record lists a doubt.", "r²SCAN": 5.4, "PBEsol": 5.51, "RPBE": 5.23, "optB86b-vdW": 5.34}, {"member": "NbB₂ (Nb site)", "note": "Its own record lists a doubt.", "r²SCAN": 6.28, "PBEsol": 6.58, "RPBE": 6.14, "optB86b-vdW": 6.25}, {"member": "MoP (Mo site)", "note": "Its own record lists a doubt.", "r²SCAN": 3.71, "PBEsol": 3.86, "RPBE": 3.5, "optB86b-vdW": 3.68}, {"member": "RuO₂ (Ru site)"}, {"member": "HfB₂ (Hf site)", "note": "Its own record lists a doubt.", "r²SCAN": 6.04, "PBEsol": 6.11, "RPBE": 5.75, "optB86b-vdW": 5.9}, {"member": "TaB₂ (Ta site)", "note": "Its own record lists a doubt.", "r²SCAN": 6.63, "PBEsol": 6.89, "RPBE": 6.39, "optB86b-vdW": 6.55}, {"member": "IrO₂ (Ir site)", "note": "Its own record lists a doubt.", "r²SCAN": 3.97, "PBEsol": 3.9, "RPBE": 3.5, "optB86b-vdW": 3.81}]}, {"quantity": "the binding energy of the lowest pair of the guest and a vacancy, positive where they attract, in eV", "methods_and_checks": [{"for": ["ZrB₂ (Zr site)", "NbB₂ (Nb site)", "MoP (Mo site)", "HfB₂ (Hf site)", "TaB₂ (Ta site)", "IrO₂ (Ir site)"], "about": "Calculated in the DFT code at 0 K, at r²SCAN's structures, which began from a learned potential's search. The other methods are single points. In compounds, activation energies were on average 51% off the measured ones, and 9 of 10 were too high. That misses our mark for the values."}, {"for": ["RuO₂ (Ru site)"], "about": "The other methods are single points. In compounds, activation energies were on average 51% off the measured ones, and 9 of 10 were too high. That misses our mark for the values."}], "members": [{"member": "ZrB₂ (Zr site)", "note": "Its own record lists a doubt.", "r²SCAN": -0.52, "PBEsol": -0.48, "RPBE": -0.44, "optB86b-vdW": -0.45}, {"member": "NbB₂ (Nb site)", "note": "Its own record lists a doubt.", "r²SCAN": 0.03, "PBEsol": 0.02, "RPBE": 0.02, "optB86b-vdW": 0.01}, {"member": "MoP (Mo site)", "note": "Its own record lists a doubt.", "r²SCAN": 0.21, "PBEsol": 0.19, "RPBE": 0.23, "optB86b-vdW": 0.2}, {"member": "RuO₂ (Ru site)"}, {"member": "HfB₂ (Hf site)", "note": "Its own record lists a doubt.", "r²SCAN": -0.58, "PBEsol": -0.56, "RPBE": -0.48, "optB86b-vdW": -0.51}, {"member": "TaB₂ (Ta site)", "note": "Its own record lists a doubt.", "r²SCAN": 0.0, "PBEsol": -0.01, "RPBE": 0.0, "optB86b-vdW": 0.0}, {"member": "IrO₂ (Ir site)", "note": "Its own record lists a doubt.", "r²SCAN": 0.05, "PBEsol": 0.04, "RPBE": 0.05, "optB86b-vdW": 0.04}]}]}